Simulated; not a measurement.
{"series": "CH2OH* → CHOH* + H*, on the clean faces of conductors", "what_changes": "the face", "about": "These values are gathered from the members' own records, and the series may have further members that aren't given here. A pair of members is compared in the methods that have both. The methods disagree on it if two put it in opposite orders, each by more than any stated margin, and it's otherwise too close to tell if one is within that margin. Signs are counted likewise. A percentage is null where the mean size is within the margin. Agreement between methods doesn't show that they're right.", "quantities": [{"quantity": "the reaction's energy, in eV", "methods_and_checks": ["Plane-wave PAW DFT. rev-vdW-DF2 made the structures and vibrations, from starts that learned potentials proposed, and r²SCAN+rVV10, optB88-vdW and RPBE are single points on those structures. optB88-vdW is close kin to rev-vdW-DF2, so their agreement shows little, and RPBE has no dispersion, so it binds large fragments too weakly. A star marks what is adsorbed. Each fragment is alone in its cell on a clean face, where a film that grows is crowded and rough. Energies are electronic, with no zero-point energy unless they say so. Against 9 binding energies of H, O and small molecules on Ru, Rh and Ir, derived from measurements, the mean absolute error was 0.33 eV (29% of the mean size) in rev-vdW-DF2, 0.49 (43%) in r²SCAN+rVV10, 0.33 (29%) in optB88-vdW and 0.29 (25%) in RPBE. In rev-vdW-DF2, all of them were too strong. RPBE's error is mostly that of NH₃ and two alkanes, which it binds too weakly or not at all. In rev-vdW-DF2, 7 differences between them of over 0.2 eV (0.61 on average) were 25% off, and 100% had the right sign. So rev-vdW-DF2 missed our pass mark (0.2 eV and 25%, with differences under 50% off and 85% right in sign). Trends between faces are barely tested. No measured case had a halogen, a precursor or a large ligand, or was on Mo or a compound."], "members": [{"member": "Al₃Sc(111)", "rev-vdW-DF2": -0.12, "r²SCAN+rVV10": -0.17, "optB88-vdW": -0.13, "RPBE": 0.02}, {"member": "Al₃Ta(110)", "rev-vdW-DF2": 1.07, "r²SCAN+rVV10": 1.14, "optB88-vdW": 1.08, "RPBE": 1.28}, {"member": "Al₃Ti(110)", "rev-vdW-DF2": 0.7, "r²SCAN+rVV10": 0.75, "optB88-vdW": 0.71, "RPBE": 1.0}, {"member": "C49-TiSi₂(021)", "rev-vdW-DF2": 0.61, "r²SCAN+rVV10": 0.65, "optB88-vdW": 0.62, "RPBE": 0.77}, {"member": "C54-TiSi₂(111)", "rev-vdW-DF2": 0.43, "r²SCAN+rVV10": 0.49, "optB88-vdW": 0.47, "RPBE": 0.63}, {"member": "C54-TiSi₂(131)", "rev-vdW-DF2": 0.26, "r²SCAN+rVV10": 0.31, "optB88-vdW": 0.31, "RPBE": 0.45}, {"member": "Co(0001)", "rev-vdW-DF2": -0.26, "r²SCAN+rVV10": -0.02, "optB88-vdW": -0.16, "RPBE": -0.21}, {"member": "CoAl(110)", "rev-vdW-DF2": -0.32, "r²SCAN+rVV10": -0.28, "optB88-vdW": -0.31, "RPBE": -0.29}, {"member": "CoSi(100)", "rev-vdW-DF2": 0.24, "r²SCAN+rVV10": 0.26, "optB88-vdW": 0.32, "RPBE": 0.32}, {"member": "CoSi₂(110)", "rev-vdW-DF2": 0.29, "r²SCAN+rVV10": 0.21, "optB88-vdW": 0.35, "RPBE": 0.22}, {"member": "CoSi₂(111)", "rev-vdW-DF2": 0.07, "r²SCAN+rVV10": -0.07, "optB88-vdW": 0.17, "RPBE": 0.17}, {"member": "CsCl-type RuSi(110)", "rev-vdW-DF2": 0.09, "r²SCAN+rVV10": 0.13, "optB88-vdW": 0.13, "RPBE": 0.04}, {"member": "Cu(111)", "rev-vdW-DF2": 0.42, "r²SCAN+rVV10": 0.43, "optB88-vdW": 0.47, "RPBE": 0.39}, {"member": "D0₂₃-ZrAl₃(110)", "rev-vdW-DF2": 0.76, "r²SCAN+rVV10": 0.9, "optB88-vdW": 0.76, "RPBE": 0.76}, {"member": "HfN(100)", "rev-vdW-DF2": 1.1, "r²SCAN+rVV10": 0.98, "optB88-vdW": 0.99, "RPBE": 1.05}, {"member": "HfSi(210)", "rev-vdW-DF2": -0.05, "r²SCAN+rVV10": -0.05, "optB88-vdW": 0.0, "RPBE": 0.21}, {"member": "Ir(100)", "rev-vdW-DF2": -0.57, "r²SCAN+rVV10": -0.64, "optB88-vdW": -0.49, "RPBE": -0.55}, {"member": "Ir(111)", "rev-vdW-DF2": -0.31, "r²SCAN+rVV10": -0.33, "optB88-vdW": -0.29, "RPBE": -0.43}, {"member": "Ir(211)", "rev-vdW-DF2": -0.55, "r²SCAN+rVV10": -0.6, "optB88-vdW": -0.48, "RPBE": -0.57}, {"member": "IrAl(110)", "rev-vdW-DF2": -0.28, "r²SCAN+rVV10": -0.35, "optB88-vdW": -0.18, "RPBE": -0.37}, {"member": "IrSi(011)", "rev-vdW-DF2": 0.16, "r²SCAN+rVV10": 0.2, "optB88-vdW": 0.23, "RPBE": 0.17}, {"member": "MnP-type RhSi(011)", "rev-vdW-DF2": 0.37, "r²SCAN+rVV10": 0.36, "optB88-vdW": 0.39, "RPBE": 0.53}, {"member": "Mo(110)", "rev-vdW-DF2": -0.22, "r²SCAN+rVV10": -0.25, "optB88-vdW": -0.16, "RPBE": -0.16}, {"member": "Mo(111)", "rev-vdW-DF2": -0.02, "r²SCAN+rVV10": -0.01, "optB88-vdW": 0.0, "RPBE": 0.0}, {"member": "Mo(321)", "rev-vdW-DF2": -0.15, "r²SCAN+rVV10": -0.11, "optB88-vdW": -0.11, "RPBE": 0.07}, {"member": "Mo₃Si(110)", "rev-vdW-DF2": 0.51, "r²SCAN+rVV10": 0.56, "optB88-vdW": 0.58, "RPBE": 0.71}, {"member": "Mo₅Si₃(110)", "rev-vdW-DF2": 0.0, "r²SCAN+rVV10": -0.01, "optB88-vdW": 0.05, "RPBE": 0.09}, {"member": "NbSi₂(10-12)", "note": "CHOH* moves an atom of the slab by 1.11 Å, so it doesn't simply lie on the face as that was cut.", "rev-vdW-DF2": 0.3, "r²SCAN+rVV10": 0.33, "optB88-vdW": 0.31, "RPBE": 0.46}, {"member": "Ni(111)", "rev-vdW-DF2": -0.32, "r²SCAN+rVV10": -0.16, "optB88-vdW": -0.23, "RPBE": -0.29}, {"member": "NiAl(100)", "rev-vdW-DF2": 0.27, "r²SCAN+rVV10": 0.34, "optB88-vdW": 0.21, "RPBE": 0.36}, {"member": "NiAl(110)", "rev-vdW-DF2": 0.31, "r²SCAN+rVV10": 0.23, "optB88-vdW": 0.34, "RPBE": 0.47}, {"member": "NiSi(010)", "rev-vdW-DF2": 0.25, "r²SCAN+rVV10": 0.17, "optB88-vdW": 0.23, "RPBE": 0.25}, {"member": "NiSi(111)", "rev-vdW-DF2": 0.07, "r²SCAN+rVV10": -0.09, "optB88-vdW": 0.09, "RPBE": 0.2}, {"member": "NiSi₂(111)", "rev-vdW-DF2": 0.83, "r²SCAN+rVV10": 0.83, "optB88-vdW": 0.84, "RPBE": 0.93}, {"member": "Ni₂Al₃(10-11)", "rev-vdW-DF2": 0.43, "r²SCAN+rVV10": 0.54, "optB88-vdW": 0.36, "RPBE": 0.45}, {"member": "Pt(111)", "rev-vdW-DF2": -0.26, "r²SCAN+rVV10": -0.38, "optB88-vdW": -0.14, "RPBE": -0.1}, {"member": "PtSi(011)", "rev-vdW-DF2": 0.38, "r²SCAN+rVV10": 0.31, "optB88-vdW": 0.4, "RPBE": 0.46}, {"member": "Rh(100)", "rev-vdW-DF2": -0.39, "r²SCAN+rVV10": -0.44, "optB88-vdW": -0.32, "RPBE": -0.35}, {"member": "Rh(111)", "rev-vdW-DF2": -0.22, "r²SCAN+rVV10": -0.23, "optB88-vdW": -0.12, "RPBE": -0.21}, {"member": "Rh(211)", "rev-vdW-DF2": -0.37, "r²SCAN+rVV10": -0.41, "optB88-vdW": -0.31, "RPBE": -0.38}, {"member": "RhAl(110)", "rev-vdW-DF2": 0.14, "r²SCAN+rVV10": 0.11, "optB88-vdW": 0.24, "RPBE": 0.08}, {"member": "Ru(0001)", "rev-vdW-DF2": -0.25, "r²SCAN+rVV10": -0.28, "optB88-vdW": -0.21, "RPBE": -0.2}, {"member": "Ru(10-11)", "rev-vdW-DF2": -0.34, "r²SCAN+rVV10": -0.38, "optB88-vdW": -0.29, "RPBE": -0.31}, {"member": "Ru(10-15)", "rev-vdW-DF2": -0.15, "r²SCAN+rVV10": -0.16, "optB88-vdW": -0.1, "RPBE": -0.17}, {"member": "RuAl(100)", "rev-vdW-DF2": 1.11, "r²SCAN+rVV10": 1.21, "optB88-vdW": 1.11, "RPBE": 1.26}, {"member": "RuAl(110)", "rev-vdW-DF2": -0.58, "r²SCAN+rVV10": -0.7, "optB88-vdW": -0.57, "RPBE": -0.55}, {"member": "ScSi(010)", "rev-vdW-DF2": 0.68, "r²SCAN+rVV10": 0.76, "optB88-vdW": 0.7, "RPBE": 0.82}, {"member": "TaSi₂(10-12)", "note": "CHOH* moves an atom of the slab by 1.13 Å, so it doesn't simply lie on the face as that was cut.", "rev-vdW-DF2": 0.41, "r²SCAN+rVV10": 0.43, "optB88-vdW": 0.42, "RPBE": 0.57}, {"member": "TiN(100)", "rev-vdW-DF2": 1.13, "r²SCAN+rVV10": 1.15, "optB88-vdW": 1.18, "RPBE": 1.3}, {"member": "Ti₅Si₃(0001)", "note": "CH2OH* has no spin in r²SCAN+rVV10, which would make the slab a stronger magnet. Its energy includes rev-vdW-DF2's change with spin less the clean slab's, of -0.03 eV. CH2OH* had the program's warning on its electronic state: unconfirmed state. CHOH* has no spin in r²SCAN+rVV10, which would make the slab a stronger magnet. Its energy includes rev-vdW-DF2's change with spin less the clean slab's, of -0.03 eV. CHOH* had the program's warning on its electronic state: unconfirmed state. H* has no spin in r²SCAN+rVV10, which would make the slab a stronger magnet. Its energy includes rev-vdW-DF2's change with spin less the clean slab's, of -0.03 eV. H* had the program's warning on its electronic state: changed order, unconfirmed state.", "rev-vdW-DF2": -0.71, "r²SCAN+rVV10": -0.76, "optB88-vdW": -0.69, "RPBE": -0.61}, {"member": "W(110)", "rev-vdW-DF2": -0.32, "r²SCAN+rVV10": -0.42, "optB88-vdW": -0.27, "RPBE": -0.3}, {"member": "ZrSi₂(021)", "rev-vdW-DF2": 0.42, "r²SCAN+rVV10": 0.44, "optB88-vdW": 0.46, "RPBE": 0.53}, {"member": "hexagonal MoSi₂(10-11)", "note": "CH2OH* moves an atom of the slab by 0.88 Å, so it doesn't simply lie on the face as that was cut.", "rev-vdW-DF2": 0.09, "r²SCAN+rVV10": 0.11, "optB88-vdW": 0.14, "RPBE": -0.05}, {"member": "tetragonal MoSi₂(110)", "rev-vdW-DF2": 0.19, "r²SCAN+rVV10": 0.15, "optB88-vdW": 0.26, "RPBE": 0.35}, {"member": "tetragonal MoSi₂(112)", "note": "CHOH* moves distant atoms of the slab by up to 0.43 Å, so its energy may include a change of the face itself.", "rev-vdW-DF2": 0.19, "r²SCAN+rVV10": 0.16, "optB88-vdW": 0.21, "RPBE": 0.36}, {"member": "tetragonal WSi₂(112)", "note": "CHOH* moves distant atoms of the slab by up to 0.43 Å, so its energy may include a change of the face itself.", "rev-vdW-DF2": 0.13, "r²SCAN+rVV10": 0.07, "optB88-vdW": 0.16, "RPBE": 0.3}, {"member": "β-Mo₂N(001)", "note": "CH2OH* had the program's warning on its electronic state: density in vacuum. CHOH* had the program's warning on its electronic state: density in vacuum.", "rev-vdW-DF2": 0.07, "r²SCAN+rVV10": 0.14, "optB88-vdW": 0.18, "RPBE": 0.31}, {"member": "γ-TiAl(110)", "rev-vdW-DF2": -0.15, "r²SCAN+rVV10": -0.15, "optB88-vdW": -0.05, "RPBE": 0.25}, {"member": "δ-Ni₂Si(100)", "rev-vdW-DF2": 0.27, "r²SCAN+rVV10": 0.35, "optB88-vdW": 0.31, "RPBE": 0.24}, {"member": "ε-TaN(10-11)", "rev-vdW-DF2": -0.54, "r²SCAN+rVV10": -0.55, "optB88-vdW": -0.56, "RPBE": -0.53}, {"member": "η₂-CuAl(001)", "rev-vdW-DF2": 0.85, "r²SCAN+rVV10": 1.04, "optB88-vdW": 0.74, "RPBE": 0.92}, {"member": "θ-CuAl₂(001)", "rev-vdW-DF2": 0.03, "r²SCAN+rVV10": -0.06, "optB88-vdW": -0.02, "RPBE": 0.13}, {"member": "θ-CuAl₂(101)", "rev-vdW-DF2": 0.55, "r²SCAN+rVV10": 0.48, "optB88-vdW": 0.58, "RPBE": 0.61}], "agreement": {"margin": 0.05, "all methods but RPBE": {"on_each_member's_sign": {"agree": 55, "disagree": 2, "too_close_to_tell": 6}, "on_each_pair's_order": {"agree": 1701, "disagree": 29, "too_close_to_tell": 223}}, "all methods": {"on_each_member's_sign": {"agree": 51, "disagree": 5, "too_close_to_tell": 7}, "on_each_pair's_order": {"agree": 1629, "disagree": 90, "too_close_to_tell": 234}}, "r²SCAN+rVV10 against rev-vdW-DF2": {"on_each_member's_sign": {"agree": 56, "disagree": 2, "too_close_to_tell": 5}, "on_each_pair's_order": {"agree": 1749, "disagree": 18, "too_close_to_tell": 186}, "mean_difference": -0.00111, "mean_absolute_difference_as_percent_of_the_mean_size": 16.1, "mean_absolute_difference_in_changes_between_members_as_percent_of_their_mean_size": 17.0}, "optB88-vdW against rev-vdW-DF2": {"on_each_member's_sign": {"agree": 58, "disagree": 0, "too_close_to_tell": 5}, "on_each_pair's_order": {"agree": 1761, "disagree": 0, "too_close_to_tell": 192}, "mean_difference": 0.0346, "mean_absolute_difference_as_percent_of_the_mean_size": 13.0, "mean_absolute_difference_in_changes_between_members_as_percent_of_their_mean_size": 10.1}, "RPBE against rev-vdW-DF2": {"on_each_member's_sign": {"agree": 54, "disagree": 2, "too_close_to_tell": 7}, "on_each_pair's_order": {"agree": 1712, "disagree": 44, "too_close_to_tell": 197}, "mean_difference": 0.0814, "mean_absolute_difference_as_percent_of_the_mean_size": 27.5, "mean_absolute_difference_in_changes_between_members_as_percent_of_their_mean_size": 23.0}}}, {"quantity": "the barrier, as the rise from the reactants to the highest of them, the top and the products, in eV", "methods_and_checks": ["Plane-wave PAW DFT. rev-vdW-DF2 made the structures and vibrations, from starts that learned potentials proposed, and r²SCAN+rVV10, optB88-vdW and RPBE are single points on those structures. optB88-vdW is close kin to rev-vdW-DF2, so their agreement shows little, and RPBE has no dispersion, so it binds large fragments too weakly. A star marks what is adsorbed. Each fragment is alone in its cell on a clean face, where a film that grows is crowded and rough. Energies are electronic, with no zero-point energy unless they say so. Against 15 barriers of small molecules on Ru, Rh, Ir and NiAl, derived from measurements (three are those of functionals that match molecular beams, one of them RPBE), the mean absolute error was 0.41 eV (46% of the mean size) in rev-vdW-DF2, 0.50 (55%) in r²SCAN+rVV10, 0.35 (39%) in optB88-vdW and 0.16 (18%) in RPBE. On average rev-vdW-DF2 put the 7 from the gas 0.56 eV (77%) too low, the 5 splittings on the surface 0.29 eV (31%) too low and the 3 recombinations 0.28 eV (22%) too high. In rev-vdW-DF2, 29 differences between them of over 0.2 eV (0.87 on average) were 58% off, and 86% had the right sign. So rev-vdW-DF2 missed our pass mark (0.2 eV and 25%, with differences under 50% off and 85% right in sign). RPBE met it. Trends between faces are barely tested. No measured case had a halogen, a precursor or a large ligand, or was on Mo or a silicide."], "members": [{"member": "Al₃Sc(111)", "rev-vdW-DF2": 1.19, "r²SCAN+rVV10": 1.26, "optB88-vdW": 1.24, "RPBE": 1.28}, {"member": "Al₃Ta(110)", "rev-vdW-DF2": 1.55, "r²SCAN+rVV10": 1.6, "optB88-vdW": 1.64, "RPBE": 1.79}, {"member": "Al₃Ti(110)", "rev-vdW-DF2": 1.01, "r²SCAN+rVV10": 1.08, "optB88-vdW": 1.08, "RPBE": 1.29}, {"member": "C49-TiSi₂(021)", "rev-vdW-DF2": 1.01, "r²SCAN+rVV10": 1.11, "optB88-vdW": 1.07, "RPBE": 1.17}, {"member": "C54-TiSi₂(111)", "rev-vdW-DF2": 0.86, "r²SCAN+rVV10": 0.93, "optB88-vdW": 0.93, "RPBE": 0.87}, {"member": "C54-TiSi₂(131)", "rev-vdW-DF2": 0.9, "r²SCAN+rVV10": 0.97, "optB88-vdW": 0.98, "RPBE": 1.06}, {"member": "Co(0001)", "rev-vdW-DF2": 0.42, "r²SCAN+rVV10": 0.59, "optB88-vdW": 0.5, "RPBE": 0.44}, {"member": "CoAl(110)", "rev-vdW-DF2": 0.17, "r²SCAN+rVV10": 0.2, "optB88-vdW": 0.2, "RPBE": 0.21}, {"member": "CoSi(100)", "rev-vdW-DF2": 0.47, "r²SCAN+rVV10": 0.56, "optB88-vdW": 0.55, "RPBE": 0.5}, {"member": "CoSi₂(110)", "rev-vdW-DF2": 0.73, "r²SCAN+rVV10": 0.67, "optB88-vdW": 0.85, "RPBE": 0.65}, {"member": "CoSi₂(111)", "rev-vdW-DF2": 0.44, "r²SCAN+rVV10": 0.33, "optB88-vdW": 0.55, "RPBE": 0.55}, {"member": "CsCl-type RuSi(110)", "rev-vdW-DF2": 0.66, "r²SCAN+rVV10": 0.74, "optB88-vdW": 0.72, "RPBE": 0.63}, {"member": "Cu(111)", "rev-vdW-DF2": 0.85, "r²SCAN+rVV10": 0.91, "optB88-vdW": 0.91, "RPBE": 0.82}, {"member": "D0₂₃-ZrAl₃(110)", "rev-vdW-DF2": 1.41, "r²SCAN+rVV10": 1.53, "optB88-vdW": 1.47, "RPBE": 1.64}, {"member": "HfN(100)", "rev-vdW-DF2": 1.6, "r²SCAN+rVV10": 1.67, "optB88-vdW": 1.57, "RPBE": 1.67}, {"member": "HfSi(210)", "rev-vdW-DF2": 0.8, "r²SCAN+rVV10": 0.87, "optB88-vdW": 0.87, "RPBE": 1.01}, {"member": "Ir(100)", "note": "The saddle's mode hardly changes the reacting C–H distance, so it's mainly another motion, such as a turn, a slide or an approach to the slab.", "rev-vdW-DF2": 0.34, "r²SCAN+rVV10": 0.4, "optB88-vdW": 0.35, "RPBE": 0.24}, {"member": "Ir(111)", "rev-vdW-DF2": 0.43, "r²SCAN+rVV10": 0.36, "optB88-vdW": 0.54, "RPBE": 0.51}, {"member": "Ir(211)", "note": "On the lowest proposed path DFT found no saddle, and its start relaxed straight to the products.", "rev-vdW-DF2": 0.19, "r²SCAN+rVV10": 0.17, "optB88-vdW": 0.25, "RPBE": 0.13}, {"member": "IrAl(110)", "rev-vdW-DF2": 0.61, "r²SCAN+rVV10": 0.54, "optB88-vdW": 0.75, "RPBE": 0.68}, {"member": "IrSi(011)", "rev-vdW-DF2": 0.59, "r²SCAN+rVV10": 0.66, "optB88-vdW": 0.6, "RPBE": 0.52}, {"member": "MnP-type RhSi(011)", "rev-vdW-DF2": 0.81, "r²SCAN+rVV10": 0.86, "optB88-vdW": 0.88, "RPBE": 1.04}, {"member": "Mo(110)", "rev-vdW-DF2": 0.62, "r²SCAN+rVV10": 0.67, "optB88-vdW": 0.66, "RPBE": 0.66}, {"member": "Mo(111)", "rev-vdW-DF2": 0.64, "r²SCAN+rVV10": 0.71, "optB88-vdW": 0.69, "RPBE": 0.67}, {"member": "Mo(321)", "rev-vdW-DF2": 0.71, "r²SCAN+rVV10": 0.77, "optB88-vdW": 0.81, "RPBE": 0.98}, {"member": "Mo₃Si(110)", "rev-vdW-DF2": 0.94, "r²SCAN+rVV10": 1.07, "optB88-vdW": 1.02, "RPBE": 0.94}, {"member": "Mo₅Si₃(110)", "rev-vdW-DF2": 0.66, "r²SCAN+rVV10": 0.71, "optB88-vdW": 0.71, "RPBE": 0.56}, {"member": "NbSi₂(10-12)", "note": "CHOH* moves an atom of the slab by 1.11 Å, so it doesn't simply lie on the face as that was cut.", "rev-vdW-DF2": 1.1, "r²SCAN+rVV10": 1.11, "optB88-vdW": 1.2, "RPBE": 0.96}, {"member": "Ni(111)", "rev-vdW-DF2": 0.43, "r²SCAN+rVV10": 0.63, "optB88-vdW": 0.48, "RPBE": 0.37}, {"member": "NiAl(100)", "rev-vdW-DF2": 1.5, "r²SCAN+rVV10": 1.68, "optB88-vdW": 1.51, "RPBE": 1.43}, {"member": "NiAl(110)", "rev-vdW-DF2": 0.77, "r²SCAN+rVV10": 0.74, "optB88-vdW": 0.82, "RPBE": 0.91}, {"member": "NiSi(010)", "rev-vdW-DF2": 1.26, "r²SCAN+rVV10": 1.38, "optB88-vdW": 1.25, "RPBE": 1.16}, {"member": "NiSi(111)", "rev-vdW-DF2": 1.22, "r²SCAN+rVV10": 1.24, "optB88-vdW": 1.29, "RPBE": 1.16}, {"member": "NiSi₂(111)", "rev-vdW-DF2": 1.45, "r²SCAN+rVV10": 1.58, "optB88-vdW": 1.46, "RPBE": 1.51}, {"member": "Ni₂Al₃(10-11)", "rev-vdW-DF2": 1.63, "r²SCAN+rVV10": 1.83, "optB88-vdW": 1.63, "RPBE": 1.55}, {"member": "Pt(111)", "rev-vdW-DF2": 0.54, "r²SCAN+rVV10": 0.49, "optB88-vdW": 0.63, "RPBE": 0.65}, {"member": "PtSi(011)", "rev-vdW-DF2": 1.28, "r²SCAN+rVV10": 1.36, "optB88-vdW": 1.34, "RPBE": 1.46}, {"member": "Rh(100)", "rev-vdW-DF2": 0.25, "r²SCAN+rVV10": 0.23, "optB88-vdW": 0.33, "RPBE": 0.25}, {"member": "Rh(111)", "rev-vdW-DF2": 0.37, "r²SCAN+rVV10": 0.31, "optB88-vdW": 0.48, "RPBE": 0.48}, {"member": "Rh(211)", "rev-vdW-DF2": 0.26, "r²SCAN+rVV10": 0.25, "optB88-vdW": 0.32, "RPBE": 0.21}, {"member": "RhAl(110)", "rev-vdW-DF2": 0.65, "r²SCAN+rVV10": 0.63, "optB88-vdW": 0.77, "RPBE": 0.75}, {"member": "Ru(0001)", "rev-vdW-DF2": 0.27, "r²SCAN+rVV10": 0.27, "optB88-vdW": 0.31, "RPBE": 0.31}, {"member": "Ru(10-11)", "rev-vdW-DF2": 0.34, "r²SCAN+rVV10": 0.34, "optB88-vdW": 0.38, "RPBE": 0.35}, {"member": "Ru(10-15)", "rev-vdW-DF2": 0.47, "r²SCAN+rVV10": 0.51, "optB88-vdW": 0.52, "RPBE": 0.39}, {"member": "RuAl(100)", "rev-vdW-DF2": 1.95, "r²SCAN+rVV10": 2.0, "optB88-vdW": 2.02, "RPBE": 2.07}, {"member": "RuAl(110)", "rev-vdW-DF2": 0.07, "r²SCAN+rVV10": 0.07, "optB88-vdW": 0.1, "RPBE": 0.09}, {"member": "ScSi(010)", "rev-vdW-DF2": 1.67, "r²SCAN+rVV10": 1.83, "optB88-vdW": 1.74, "RPBE": 1.88}, {"member": "TaSi₂(10-12)", "note": "CHOH* moves an atom of the slab by 1.13 Å, so it doesn't simply lie on the face as that was cut.", "rev-vdW-DF2": 1.14, "r²SCAN+rVV10": 1.28, "optB88-vdW": 1.2, "RPBE": 1.09}, {"member": "TiN(100)", "rev-vdW-DF2": 1.6, "r²SCAN+rVV10": 1.81, "optB88-vdW": 1.73, "RPBE": 1.85}, {"member": "Ti₅Si₃(0001)", "note": "CH2OH* has no spin in r²SCAN+rVV10, which would make the slab a stronger magnet. Its energy includes rev-vdW-DF2's change with spin less the clean slab's, of -0.03 eV. CH2OH* had the program's warning on its electronic state: unconfirmed state. CHOH* has no spin in r²SCAN+rVV10, which would make the slab a stronger magnet. Its energy includes rev-vdW-DF2's change with spin less the clean slab's, of -0.03 eV. CHOH* had the program's warning on its electronic state: unconfirmed state. H* has no spin in r²SCAN+rVV10, which would make the slab a stronger magnet. Its energy includes rev-vdW-DF2's change with spin less the clean slab's, of -0.03 eV. H* had the program's warning on its electronic state: changed order, unconfirmed state. The top has no spin in r²SCAN+rVV10, which would make the slab a stronger magnet. Its energy includes rev-vdW-DF2's change with spin less the clean slab's, of -0.01 eV. The top had the program's warning on its electronic state: unconfirmed state. ", "rev-vdW-DF2": 1.01, "r²SCAN+rVV10": 1.11, "optB88-vdW": 1.03, "RPBE": 1.14}, {"member": "W(110)", "rev-vdW-DF2": 0.5, "r²SCAN+rVV10": 0.54, "optB88-vdW": 0.53, "RPBE": 0.53}, {"member": "ZrSi₂(021)", "rev-vdW-DF2": 1.17, "r²SCAN+rVV10": 1.3, "optB88-vdW": 1.23, "RPBE": 1.33}, {"member": "hexagonal MoSi₂(10-11)", "note": "CH2OH* moves an atom of the slab by 0.88 Å, so it doesn't simply lie on the face as that was cut.", "rev-vdW-DF2": 0.96, "r²SCAN+rVV10": 1.11, "optB88-vdW": 1.05, "RPBE": 0.92}, {"member": "tetragonal MoSi₂(110)", "rev-vdW-DF2": 0.73, "r²SCAN+rVV10": 0.8, "optB88-vdW": 0.86, "RPBE": 0.73}, {"member": "tetragonal MoSi₂(112)", "note": "CHOH* moves distant atoms of the slab by up to 0.43 Å, so its energy may include a change of the face itself. ", "rev-vdW-DF2": 1.42, "r²SCAN+rVV10": 1.45, "optB88-vdW": 1.49, "RPBE": 1.63}, {"member": "tetragonal WSi₂(112)", "note": "CHOH* moves distant atoms of the slab by up to 0.43 Å, so its energy may include a change of the face itself.", "rev-vdW-DF2": 1.58, "r²SCAN+rVV10": 1.7, "optB88-vdW": 1.62, "RPBE": 1.71}, {"member": "β-Mo₂N(001)", "note": "CH2OH* had the program's warning on its electronic state: density in vacuum. CHOH* had the program's warning on its electronic state: density in vacuum. The top had the program's warning on its electronic state: density in vacuum.", "rev-vdW-DF2": 0.7, "r²SCAN+rVV10": 0.75, "optB88-vdW": 0.77, "RPBE": 0.87}, {"member": "γ-TiAl(110)", "rev-vdW-DF2": 0.89, "r²SCAN+rVV10": 0.93, "optB88-vdW": 0.97, "RPBE": 1.17}, {"member": "δ-Ni₂Si(100)", "rev-vdW-DF2": 0.54, "r²SCAN+rVV10": 0.62, "optB88-vdW": 0.63, "RPBE": 0.51}, {"member": "ε-TaN(10-11)", "rev-vdW-DF2": 0.82, "r²SCAN+rVV10": 0.89, "optB88-vdW": 0.84, "RPBE": 0.84}, {"member": "η₂-CuAl(001)", "rev-vdW-DF2": 1.74, "r²SCAN+rVV10": 1.91, "optB88-vdW": 1.72, "RPBE": 1.67}, {"member": "θ-CuAl₂(001)", "rev-vdW-DF2": 1.5, "r²SCAN+rVV10": 1.47, "optB88-vdW": 1.55, "RPBE": 1.64}, {"member": "θ-CuAl₂(101)", "rev-vdW-DF2": 1.34, "r²SCAN+rVV10": 1.29, "optB88-vdW": 1.43, "RPBE": 1.43}], "agreement": {"margin": 0.05, "all methods but RPBE": {"on_each_member's_sign": {"agree": 63, "disagree": 0}, "on_each_pair's_order": {"agree": 1733, "disagree": 25, "too_close_to_tell": 195}}, "all methods": {"on_each_member's_sign": {"agree": 63, "disagree": 0}, "on_each_pair's_order": {"agree": 1647, "disagree": 86, "too_close_to_tell": 220}}, "r²SCAN+rVV10 against rev-vdW-DF2": {"on_each_member's_sign": {"agree": 63, "disagree": 0}, "on_each_pair's_order": {"agree": 1772, "disagree": 11, "too_close_to_tell": 170}, "mean_difference": 0.0579, "mean_absolute_difference_as_percent_of_the_mean_size": 8.7, "mean_absolute_difference_in_changes_between_members_as_percent_of_their_mean_size": 15.5}, "optB88-vdW against rev-vdW-DF2": {"on_each_member's_sign": {"agree": 63, "disagree": 0}, "on_each_pair's_order": {"agree": 1793, "disagree": 0, "too_close_to_tell": 160}, "mean_difference": 0.0617, "mean_absolute_difference_as_percent_of_the_mean_size": 7.2, "mean_absolute_difference_in_changes_between_members_as_percent_of_their_mean_size": 7.7}, "RPBE against rev-vdW-DF2": {"on_each_member's_sign": {"agree": 63, "disagree": 0}, "on_each_pair's_order": {"agree": 1714, "disagree": 40, "too_close_to_tell": 199}, "mean_difference": 0.06, "mean_absolute_difference_as_percent_of_the_mean_size": 11.4, "mean_absolute_difference_in_changes_between_members_as_percent_of_their_mean_size": 24.2}}}]}